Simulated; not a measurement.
{"formula": "La3InN", "space_group": "Pm-3m", "property": "surface energy and work function", "of": {"face": "(1 0 0)", "terminations": ["LaIn, with La2N at 2.56 Å beneath it as cut", "La2N, with LaIn at 2.56 Å beneath it as cut"]}, "method": {"name": "r²SCAN+rVV10 on a slab", "program": "dft", "known_error": "In our r²SCAN tests, work functions were 0.2 eV too low on average and up to 0.7 (37 faces of 16 crystals), and five elements' mean surface energies within 21% of measurement; compounds' are untested."}, "notes": ["The surface stress is rough: in our test on one face of a metal, it went from 0.8 to 1.9 N/m with the mesh and the thickness.", "The cut breaks 15.3 La–In (3.62 Å), 15.3 La–La (3.62 Å) and 3.8 La–N (2.56 Å) bonds per nm², for the two new faces together.", "The slab's two sides differ, so its energy and stress are their means, and any pair of numbers is in the order of the terminations.", "The slab is bare and stoichiometric. A learned potential (PET-OMat) chose its cut and starting positions, from which r²SCAN+rVV10 relaxed it, with its middle held. A reconstruction may have been missed, and no other thickness was tried."], "values": {"mean_surface_energy_J_per_m2": 1.04, "work_function_eV": [2.92, 2.81], "mean_tensile_surface_stress_averaged_over_directions_N_per_m": 1.2, "outer_atoms_move_out_from_slab_middle_A": [{"La": -0.04, "In": -0.36}, {"La": 0.07, "N": -0.11}]}, "structure": {"cell": {"a": 5.118}, "sites": [["La", "3c", 0, 0.5, 0.5], ["In", "1a", 0, 0, 0], ["N", "1b", 0.5, 0.5, 0.5]], "relaxed_in": "r²SCAN+rVV10", "starting_structure": "a measured one from the Crystallography Open Database", "slab": {"atoms": 15, "thickness_A": 15.4, "surface_cell": {"a": 5.12, "b": 5.12, "gamma": 90.0}}}, "ground_state": {"method": "r²SCAN+rVV10", "program": "dft", "energy_above_hull_meV_per_atom": 0, "magnetic_order": "none"}, "run_times": {"this_property": ["The learned potential PET-OMat, first guess at the structure, which DFT may not use (5 atoms): 9 s on 4 vCPUs (AMD EPYC).", "The learned potential PET-OMat, screening and relaxations of candidate slabs, 3 runs (at most 112 atoms): from 33 s (1 face) to 77 s (7 faces) on 16 vCPUs, summing to 2.5 min.", "r²SCAN+rVV10 relaxation in a fixed cell, 4 runs (cell with vacuum): from 23 s (15 atoms, 64 k-points, 5 steps) to 94 s (50 atoms, 15 k-points, 6 steps) on 16 vCPUs (AMD EPYC), summing to 3.8 min.", "r²SCAN+rVV10 single point, 5 runs: from 22 s (15 atoms, 121 k-points, cell with vacuum) to 1.7 min (50 atoms, 40 k-points, cell with vacuum) on 16 vCPUs (AMD EPYC), summing to 4.4 min.", "r²SCAN+rVV10 single point, 3 runs (5 atoms): from 17 s (1,573 k-points) to 40 s (1,584 k-points) on 4 vCPUs (AMD EPYC), summing to 79 s.", "Together these used 2.9 vCPU-hours.", "These runs were for 4 cuts of its faces together."]}}